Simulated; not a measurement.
{"formula": "ScAlO3", "space_group": "Pnma", "property": "vacancy", "of": {"defect": "O vacancy", "site": ["O", "8d", 0.1947, 0.5617, 0.6915], "charge": 0}, "method": {"name": "r²SCAN supercell, relaxed in a fixed cell", "program": "dft", "known_error": "In 25 pure metals the vacancy's energy was 0.3 eV from the measured one on average and up to 1.1 eV off, and O's in twelve oxides 0.8 eV and up to 1.9; no alloy or metallic compound was checked, and of magnetic compounds only two oxides, whose O vacancies were 0.3 and 0.9 eV too high."}, "notes": ["It is in a supercell of 120 atoms that repeats every 10.2 Å.", "In the compound the chemical potential of O is at most its element's, and wherever it is lower, the vacancy costs less by as much.", "Only the neutral defect was calculated, though in a crystal with a gap a charged one may cost less.", "An element's sites are numbered in the order in which the structure lists them.", "The remaining notes are on the crystal's structure and ground state.", "The gap in r²SCAN is typically 20 to 30% too narrow, by our tests."], "values": {"formation_energy_with_its_atom_put_in_its_element_eV": 6.9, "the_same_with_no_atom_moved_eV": 6.94, "element_as": "O₂ molecules", "change_of_net_moment_muB": 0.0}, "structure": {"cell": {"a": 5.223, "b": 7.211, "c": 4.929}, "sites": [["Sc", "4c", 0.0695, 0.25, 0.4784], ["Al", "4a", 0, 0, 0], ["O", "4c", 0.4555, 0.25, 0.6208], ["O", "8d", 0.1947, 0.5617, 0.6915]], "relaxed_in": "r²SCAN", "starting_structure": "a measured one from the Crystallography Open Database"}, "ground_state": {"method": "r²SCAN", "program": "dft", "energy_above_hull_meV_per_atom": 15, "magnetic_order": "none"}, "notes_on_the_results": {"notes": ["Of the sites that DFT relaxed, the cheapest is O2.", "Relaxing moves the nearest atoms: 2 Al by 0.01 Å outwards on average; 1 Sc by 0.04 Å inwards.", "The crystal's gap in r²SCAN is 5.19 eV, and the vacancy leaves 2.0 electrons in it, about 2.7 eV above the valence band.", "A learned potential (PET-OMat) gave DFT its first guesses, and found no other low minimum by pushing the atoms around this vacancy. Also relaxed: O1, 0.14 eV higher (its largest move is Sc's 0.06 Å and its highest filled level lies about 2.8 eV above the valence band)."]}, "run_times": {"this_property": ["The learned potential PET-OMat, relaxations of a supercell with a vacancy (119 atoms, 2 defect positions): 65 s on 16 vCPUs (Intel Xeon).", "r²SCAN relaxation in a fixed cell, 3 runs (9 k-points): from 50 s to 61 s (both of those: 119 atoms, 6 steps) on 16 vCPUs (AMD EPYC), summing to 2.7 min.", "r²SCAN single point, 9 runs: from 9 s (20 atoms, 108 k-points) to 80 s (119 atoms, 9 k-points, spin-polarised) on 16 vCPUs (AMD EPYC), summing to 7.8 min.", "r²SCAN single point (20 atoms, 54 k-points): 10 s on 4 vCPUs (AMD EPYC).", "Together these used 3.1 vCPU-hours.", "Its runs, timed or not, include those on the perfect crystal, but not any shared ones behind its element's energy."]}}